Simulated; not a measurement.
{"formula": "Na2VO(P2O7)", "space_group": "P4bm", "property": "electric field gradients and quadrupole couplings", "method": {"name": "r²SCAN+U (U = 1 eV on V)", "program": "dft", "known_error": "In our tests on 74 crystals, none a known magnet or with a U, 83 quadrupole couplings lay typically 10% from the measured ones, but small ones can be far off, and in four salts with nearly degenerate d orbitals Fe's Mössbauer splittings were mostly 1.6 to 3 times too large."}, "notes": ["The gradients are for atoms at rest. Vzz is the tensor's principal value of largest size. A coupling is the size of eQVzz/h, for the isotope's tabulated quadrupole moment Q (Stone, IAEA, INDC(NDS)-0833, 2021). A site's number counts its element's sites in the structure's order.", "The gradients are those of the magnetic state, whose order, uneven filling of the orbitals or slight distortion can give a site a gradient or an asymmetry that the structure's symmetry forbids. Where it makes a site's atoms differ, the largest is given. An NQR line leaves out the hyperfine field of that order, which would split it.", "The remaining notes are on the crystal's structure and ground state.", "A real form can lie above another if it is made at high pressure or temperature. DFT can also misrank two forms, as r²SCAN puts rutile above anatase, and hcp Co above bcc.", "r²SCAN+U can choose the wrong magnetic order, or give one to a crystal that really has none.", "A U can give moments to a compound with one d electron that really has none, as it does the metal SrVO₃, and VO₂, whose ions really pair."], "caution": "The crystal's structure or ground state is in some doubt; see the notes after the results.", "values": {"sites": {"Na": {"Vzz_1e21_V_per_m2": -0.78, "asymmetry": 0.49, "Vzz_axis": "at right angles to c", "isotope": "23Na", "quadrupole_coupling_size_MHz": 1.97, "highest_NQR_line_MHz": 1.02}, "V": {"Vzz_1e21_V_per_m2": 9.19, "asymmetry": 0.0, "isotope": "51V", "quadrupole_coupling_size_MHz": 11.6, "highest_NQR_line_MHz": 2.48}, "P": {"Vzz_1e21_V_per_m2": 5.94, "asymmetry": 0.62}, "O1": {"Vzz_1e21_V_per_m2": -1.45, "asymmetry": 0.0, "isotope": "17O", "quadrupole_coupling_size_MHz": 0.898, "highest_NQR_line_MHz": 0.269}, "O2": {"Vzz_1e21_V_per_m2": 12.9, "asymmetry": 0.32, "isotope": "17O", "quadrupole_coupling_size_MHz": 8.01, "highest_NQR_line_MHz": 2.36}, "O3": {"Vzz_1e21_V_per_m2": 7.08, "asymmetry": 0.15, "isotope": "17O", "quadrupole_coupling_size_MHz": 4.38, "highest_NQR_line_MHz": 1.31}, "O4": {"Vzz_1e21_V_per_m2": 9.35, "asymmetry": 0.35, "isotope": "17O", "quadrupole_coupling_size_MHz": 5.79, "highest_NQR_line_MHz": 1.7}}}, "structure": {"cell": {"a": 8.251, "c": 4.88}, "sites": [["Na", "4c", 0.1744, 0.6744, 0], ["V", "2a", 0, 0, 0.4469], ["P", "4c", 0.3707, 0.8707, 0.4607], ["O", "2a", 0, 0, 0.7727], ["O", "2b", 0.5, 0, 0.3385], ["O", "4c", 0.3719, 0.8719, 0.7658], ["O", "8d", 0.0772, 0.2127, 0.3236]], "relaxed_in": "r²SCAN+U (U = 1 eV on V)", "starting_structure": "a calculated one from the Materials Project"}, "ground_state": {"method": "r²SCAN+U", "program": "dft", "energy_above_hull_meV_per_atom": 48, "magnetic_order": "antiferromagnetic"}, "notes_on_the_results": {"notes": ["The remaining notes are on the crystal's structure and ground state.", "Another structure of this formula, one from the Materials Project in space group P2_1/c, lies 38 meV per atom below the crystal.", "The electrons with a U may settle in several states, and this is the lowest that a search found in this cell."]}, "run_times": {"this_property": ["r²SCAN+U single point with electric field gradients (26 atoms, 128 k-points, spin-polarised): 38 s on 16 vCPUs (AMD EPYC)."]}}